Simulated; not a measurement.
{"formula": "La2OS2", "space_group": "Cmc2_1", "property": "spin–orbit splittings at the band edges", "method": {"name": "r²SCAN with spin–orbit coupling", "program": "dft", "known_error": "In our tests on 11 semiconductors with no atom heavier than tellurium, r²SCAN's split-off energies were typically 5% under the measured ones (in Carrier and Wei, arXiv:cond-mat/0403409), while its gaps are usually too narrow, and its spin splittings have had only one test against measurement (Sakano et al., arXiv:1205.3005)."}, "notes": ["The bands, and so the gap, were made self-consistent with spin–orbit coupling, with no atom moved.", "Coordinates of k are in the reciprocal axes of the conventional cell.", "The remaining notes are on the crystal's structure and ground state.", "The gap in r²SCAN is typically 20 to 30% too narrow, by our tests."], "caution": "The crystal's structure or ground state is in some doubt; see the notes after the results.", "values": {"r²SCAN_gap_without_the_coupling_eV": 2.49, "r²SCAN_gap_with_the_coupling_eV": 2.47, "valence_top_at": "near k = (0.25, 1, 0.33)", "conduction_bottom_at": "zone-boundary point k = (0, 1, 0)", "valence_spin_splitting_meV": 37, "conduction_spin_splitting_meV": 0, "conduction_spin_splitting_coefficient_α_eV_Å": "under 0.05"}, "structure": {"cell": {"a": 4.094, "b": 15.524, "c": 7.29}, "sites": [["La", "4a", 0, 0.0554, 0], ["La", "4a", 0, 0.3373, 0.097], ["O", "4a", 0, 0.0949, 0.6653], ["S", "4a", 0, 0.298, 0.4837], ["S", "4a", 0, 0.4601, 0.8024]], "relaxed_in": "r²SCAN", "starting_structure": "a calculated one from the Alexandria database"}, "ground_state": {"method": "r²SCAN", "program": "dft", "energy_above_hull_meV_per_atom": 29, "magnetic_order": "none"}, "notes_on_the_results": {"notes": ["Without the coupling, neither edge is a threefold level that lies clear of the other bands, so no split-off energy is given.", "Spins at the valence edge: the band's two branches lie 37 meV apart, with their spins along [0 1 0]. The edge is a valley away from the k-points at which time reversal makes them meet, so it has no linear coefficient. Of such points the band comes nearest to the edge at Γ, 49 meV lower, near which its branches part by 2αk, with α of 0.14 eV Å along [0 1 0] and next to nothing across it.", "Spins at the conduction edge: the band's two branches lie within 1 meV of each other. Near the zone-boundary point k = (0, 1, 0) they have no splitting that is linear in k, or one with a coefficient under 0.05 eV Å. The fit gives about 0.029, which is too small to be resolved here.", "The remaining notes are on the crystal's structure and ground state.", "The crystal lies 29 meV per atom above another structure of this formula, one from the Materials Project in space group P2_1/c."]}, "run_times": {"this_property": ["r²SCAN+SOC single point with band energies (10 atoms, 48 k-points, with a search for the band edges over many further k-points): 32 s on 16 vCPUs (Intel Xeon)."]}}